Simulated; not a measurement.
{"formula": "Gd2NBr3", "space_group": "P-1", "property": "a calculation that gave no result", "of": {"calculation": "magnetocrystalline anisotropy", "settings": {"functional": "r2SCAN", "self-consistent": true}}, "method": {"name": "magnetocrystalline anisotropy, for the crystal as relaxed in r²SCAN+rVV10", "program": "dft"}, "notes": ["The remaining notes are on the crystal's structure and ground state.", "The gap of a halide in r²SCAN+rVV10 is typically 25 to 35% too narrow, by our tests.", "r²SCAN+rVV10 can choose the wrong magnetic order, or give one to a crystal that really has none."], "caution": "The crystal's structure or ground state is in some doubt; see the notes after the results.", "structure": {"cell": {"a": 8.231, "b": 8.338, "c": 10.264, "alpha": 107.25, "beta": 103.84, "gamma": 99.24}, "sites": [["Gd", "2i", 0.0725, 0.4182, 0.3566], ["Gd", "2i", 0.2002, 0.2571, 0.6742], ["Gd", "2i", 0.3443, 0.5789, 0.0596], ["Gd", "2i", 0.4073, 0.6601, 0.7291], ["N", "2i", 0.1529, 0.4773, 0.5934], ["N", "2i", 0.4023, 0.4721, 0.8521], ["Br", "2i", 0.035, 0.6394, 0.1731], ["Br", "2i", 0.0731, 0.0698, 0.3629], ["Br", "2i", 0.2237, 0.8167, 0.9113], ["Br", "2i", 0.2255, 0.2558, 0.1122], ["Br", "2i", 0.4291, 0.656, 0.4364], ["Br", "2i", 0.4546, 0.0547, 0.7418]], "relaxed_in": "r²SCAN+rVV10", "starting_structure": "a measured one from the Crystallography Open Database"}, "ground_state": {"method": "r²SCAN+rVV10", "program": "dft", "energy_above_hull_meV_per_atom": 0, "magnetic_order": "ferrimagnetic", "kind_of_order_is_decided_in_this_method": false}, "notes_on_the_results": {"notes": ["The anisotropy is not settled, since the spins' response to spin–orbit coupling comes out unstable. An unstable response may be the method's fault, or the calculated collinear order may be no minimum.", "The remaining notes are on the crystal's structure and ground state.", "The magnetic order is undecided, since the lowest states are too close to rank with confidence. Its opposed Gd moments are equal, as in an antiferromagnet, and it counts as ferrimagnetic only because no symmetry relates their sites."]}, "run_times": {"this_calculation": ["r²SCAN single point with force-theorem magnetic anisotropy, stopped by an error, 3 runs (24 atoms, 18 k-points, spin-polarised): 1.8 to 4.0 min each on 16 vCPUs (AMD EPYC), summing to 7.8 min."]}}